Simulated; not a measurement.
{"formula": "Cs2TcBr5F", "space_group": "I4mm", "property": "band gap", "method": {"name": "HSE06, without phonons or spin–orbit coupling", "program": "dft", "known_error": "In our one test on a magnet of a 4d or 5d metal HSE06's gap was about 2 eV wider than the measured one, and in 44 magnetic insulators of 3d metals it missed by 0.7 eV on average."}, "notes": ["Whether the gap is direct is judged in the zone of the magnetic cell, which is twice as large as the crystal's primitive cell and folds its bands.", "Excitations within a partly filled d shell can absorb light far below this gap.", "The remaining notes are on the crystal's structure and ground state.", "r²SCAN+rVV10 can choose the wrong magnetic order, or give one to a crystal that really has none."], "values": {"band_gap_eV": 2.9, "gap_type": "indirect", "least_direct_gap_eV": 2.96}, "structure": {"cell": {"a": 7.429, "c": 10.566}, "sites": [["Cs", "4b", 0, 0.5, 0], ["Tc", "2a", 0, 0, 0.2491], ["Br", "2a", 0, 0, 0.0109], ["Br", "8c", 0.2403, 0.2403, 0.2513], ["F", "2a", 0, 0, 0.4322]], "relaxed_in": "r²SCAN+rVV10", "starting_structure": "a calculated one from the Alexandria database"}, "ground_state": {"method": "r²SCAN+rVV10", "program": "dft", "energy_above_hull_meV_per_atom": 35, "band_gap_eV": 1.99, "magnetic_order": "antiferromagnetic"}, "run_times": {"this_property": ["HSE06 single point with band energies (18 atoms, 16 k-points, bands at 4 k-points, spin-polarised): 51 s on 16 vCPUs (AMD EPYC)."]}}